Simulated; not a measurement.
{"material": "amorphous SiO₂/largely crystalline HfO₂ with an oxide layer of 75% Ti and 25% Dy", "family": "dipole layers between amorphous silica and largely crystalline hafnia", "design": {"dopant": "Dy", "codopant": "Ti", "share": 75}, "added_cations_1e14_per_cm2": {"Dy": 1.81, "Ti": 5.44}, "method": "Learned potentials made this structure. NEP89 quenched the two films, and PET-MAD relaxed them, and then, with every mass set to 25 u, melted the middle of the stack at 5000 K, held it at 3200 K for 4.5 ps, cooled it to 1400 K in 9 ps and then to 100 K, and relaxed it. r²SCAN in our DFT code at 500 eV (PAW, Γ point, dipole correction) then relaxed it for up to 12 steps, towards 0.12 eV/Å. Atoms tagged 0 stayed where the potentials put them, and those tagged 2 moved as one body. The undoped stacks' and crystalline oxides' values were calculated beforehand in our DFT code, with the same PAW files. A threshold shift is the vacuum step of a blank, which is the same stack with a layer of HfO₂, less this stack's. The learned potential is poor for open 4f shells, so it melted Y in place of Dy, and only the DFT relaxation tells the two apart. There Dy is trivalent, with its 4f electrons held in the core, so their levels are left out of the gap.", "check_against_measurements": "This method missed its check: for six elements, differences between mean shifts were 0.32 V off, where 0.25 was allowed and predicting no change gives 0.44. That supports a large change's direction, and not its size. The other quantities are unchecked. Measured with Dy alone, in other stacks: about −0.25 V from a 1 nm cap, of which an unknown share reached the interface (Van Elshocht et al., Journal of Vacuum Science and Technology B 27, 209, 2009). Measured with Ti alone, in other stacks: about +0.25 V for 1 nm of its oxide (Maeng et al., Applied Physics Letters 96, 082905, 2010).", "limits": "There is no silicon channel, gate metal or fixed charge, and the layer was put at the interface by hand. The potentials have no explicit long-range electrostatics. PET-MAD's energies favour large dipoles more than r²SCAN's do, so it probably exaggerates differences between layers. The slab's free faces can set its gap. The melt's height is fixed by an assumed volume for each oxide, which the added thickness mostly repeats.", "note": "This is one small glass. Its step scatters from glass to glass by 0.6 to 1.2 V, depending on the layer, so only the mean of many is a prediction. A state's shares are as our DFT code divides it among the atoms, and another division would give other shares.", "caution": "Some of these results are doubtful; see the notes after them.", "zero_of_the_shifts": "The blank only adds HfO₂ to HfO₂, which should shift nothing, yet its vacuum step lies 0.26 ± 0.05 V from that of the stack with no layer, for an unknown cause. So the zero of these shifts is unsure by about that much, and those from the blank were mostly more negative than the measured ones. This layer's mean shift is negative from the blank and positive from the stack with no layer, so the calculation doesn't show which way it moves a threshold.", "threshold_shift_of_all_cells_V": {"mean": -0.011, "standard_error": 0.064, "cells": 127, "mean_from_the_stack_with_no_layer": 0.257}, "r2SCAN": {"vacuum_step_hafnia_less_silica_eV": -3.172, "slab_gap_eV": 2.579, "highest_filled_state_shares": {"Si": 0.03, "O": 0.96, "Hf": 0.0, "Ti": 0.0, "Dy": 0.01}, "lowest_empty_state_shares": {"Si": 0.0, "O": 0.21, "Hf": 0.04, "Ti": 0.75, "Dy": 0.0}, "threshold_shift_V": 0.771, "largest_force_left_eV_per_angstrom": 0.115, "dopants": {"Dy": {"effective_coordination_number": 5.07, "oxygen_bond_angstrom": 2.288, "share_of_its_oxygens_on_Si": 0.73, "share_of_its_oxygens_on_Hf": 0.09}, "Ti": {"effective_coordination_number": 4.19, "oxygen_bond_angstrom": 1.865, "share_of_its_oxygens_on_Si": 0.42, "share_of_its_oxygens_on_Hf": 0.46}}, "Si_O_Si_bridges": 39, "oxygens_on_one_Si": 18, "O_O_bonds": 0}, "structure_from_the_learned_potentials": {"cell_angstrom": [10.5, 10.5, 29.0], "elements": "Si O O O O O Si Si Si O O Si O O O O Si O Si O O Si Si O O O Si O O Si O O Si Si O Si O Si O O Si Si Si O O O O O Si O O O O O O O O O Si O O O Si O Si O Si O O O Si O Hf Hf Hf O O O O O O O O O O O O Hf Hf Hf O O Hf Hf Hf O Hf Hf O Hf Hf O O O O O Hf O O O Hf Hf O Hf O O O Hf O Hf O O O O O O O O Hf O O O O O O Hf Hf Hf O Hf O O O O Ti O O O O O Dy O O O O O Ti O O Ti O Ti Ti O O Ti Dy", "tags": "11100010111010010101100000010100011110001100100101010010101101101001010122221122211221111112112221212121112211112111221221111222221221212221112211111111111111111111111", "positions_angstrom": [[9.581, 4.132, 11.074], [9.175, 5.01, 9.784], [1.885, 9.555, 10.581], [1.648, 9.165, 5.606], [3.771, 7.743, 5.228], [7.476, 1.032, 5.869], [3.096, 9.502, 13.344], [8.667, 5.42, 8.282], [0.69, 5.024, 15.232], [9.019, 10.383, 12.217], [5.732, 3.746, 11.172], [5.131, 8.196, 6.015], [8.012, 7.258, 13.182], [7.151, 5.95, 8.162], [3.136, 3.356, 7.172], [4.593, 5.86, 14.088], [9.757, 3.975, 6.26], [8.957, 2.604, 11.129], [4.71, 3.02, 7.144], [3.658, 8.711, 14.606], [2.023, 4.384, 9.315], [0.182, 9.459, 6.222], [2.316, 7.725, 5.924], [6.136, 0.165, 7.891], [9.752, 8.157, 5.885], [8.655, 4.036, 7.448], [6.038, 0.501, 6.332], [0.512, 1.343, 12.482], [9.465, 2.635, 5.455], [2.269, 3.964, 10.881], [4.958, 1.707, 6.206], [1.26, 6.576, 5.505], [10.224, 6.617, 6.07], [3.402, 9.065, 10.529], [2.573, 1.799, 15.97], [4.952, 2.661, 10.292], [9.497, 1.045, 15.765], [5.891, 5.716, 7.174], [1.317, 1.88, 8.473], [0.708, 3.971, 6.977], [5.794, 10.426, 9.502], [3.466, 4.763, 13.567], [0.189, 0.71, 8.632], [9.818, 6.382, 7.641], [7.525, 4.886, 14.458], [0.458, 9.828, 7.798], [9.933, 0.17, 5.506], [6.666, 9.377, 10.362], [9.016, 1.282, 6.223], [3.332, 2.709, 10.735], [6.062, 6.858, 5.999], [10.328, 0.376, 10.132], [9.345, 1.273, 7.843], [4.539, 5.926, 8.065], [3.555, 7.569, 9.904], [2.402, 7.455, 7.535], [8.748, 4.831, 12.298], [9.585, 5.311, 5.332], [9.4, 1.499, 12.277], [2.986, 4.916, 12.017], [4.741, 8.423, 7.586], [2.137, 4.896, 14.491], [8.619, 5.847, 13.605], [5.104, 2.772, 8.688], [4.905, 6.342, 15.613], [5.697, 9.625, 5.509], [1.774, 3.389, 8.042], [0.677, 3.956, 11.368], [5.662, 4.224, 6.574], [4.32, 3.376, 13.818], [3.788, 7.325, 8.342], [4.197, 10.062, 9.563], [4.336, 4.556, 23.332], [7.836, 9.808, 23.35], [6.086, 1.891, 22.235], [7.836, 0.776, 21.958], [4.212, 5.304, 18.802], [9.546, 9.87, 19.506], [6.088, 8.514, 23.719], [4.337, 3.302, 21.747], [7.84, 8.557, 21.765], [3.994, 8.988, 12.058], [7.705, 9.613, 14.838], [6.084, 5.703, 23.765], [6.083, 0.457, 23.771], [4.438, 2.306, 17.997], [6.096, 2.171, 20.045], [2.518, 6.392, 18.158], [4.224, 8.982, 19.789], [4.286, 1.639, 14.899], [8.532, 4.924, 16.943], [4.336, 0.775, 21.95], [7.88, 8.801, 19.591], [0.71, 3.288, 19.601], [4.335, 9.81, 23.347], [0.836, 0.776, 21.951], [0.836, 4.557, 23.337], [7.988, 3.369, 19.563], [4.338, 8.555, 21.764], [4.088, 9.06, 16.48], [7.834, 4.555, 23.336], [2.65, 7.485, 20.077], [2.586, 0.46, 23.768], [0.844, 7.607, 18.196], [6.225, 10.002, 19.877], [1.78, 4.821, 19.089], [2.588, 7.145, 22.244], [9.582, 3.264, 23.71], [2.349, 10.096, 19.652], [9.586, 4.588, 19.227], [4.463, 3.481, 19.611], [9.634, 6.372, 17.968], [9.589, 8.516, 23.721], [6.151, 0.873, 18.259], [9.518, 7.338, 20.014], [9.146, 7.67, 16.413], [7.836, 6.031, 21.952], [9.585, 1.894, 22.239], [6.433, 0.842, 13.399], [9.587, 7.147, 22.245], [2.588, 5.704, 23.765], [5.733, 5.246, 16.576], [5.273, 0.278, 16.081], [5.946, 7.418, 20.18], [2.661, 2.335, 19.975], [2.587, 3.264, 23.703], [0.831, 3.303, 21.753], [9.587, 0.459, 23.772], [2.586, 1.893, 22.234], [7.835, 3.304, 21.75], [6.447, 4.75, 19.562], [9.586, 5.704, 23.765], [0.838, 6.028, 21.951], [4.44, 7.801, 18.188], [0.836, 8.554, 21.763], [0.717, 8.867, 19.72], [0.836, 9.81, 23.346], [6.087, 7.146, 22.244], [6.085, 3.262, 23.704], [2.719, 1.027, 18.062], [9.52, 2.168, 20.155], [7.4, 9.79, 17.638], [4.337, 6.029, 21.946], [2.586, 8.516, 23.717], [5.878, 6.291, 18.752], [1.507, 9.327, 13.109], [6.551, 2.514, 15.284], [0.808, 5.656, 16.729], [2.362, 9.883, 16.926], [5.864, 7.681, 15.793], [7.137, 9.217, 12.463], [8.618, 2.121, 13.564], [0.182, 3.479, 15.415], [4.41, 10.343, 18.3], [0.834, 2.018, 17.943], [3.479, 6.663, 16.321], [7.611, 8.488, 16.282], [10.084, 5.802, 14.326], [5.774, 1.262, 10.49], [7.189, 4.116, 16.221], [3.458, 0.577, 13.548], [7.64, 0.984, 14.78], [0.557, 10.154, 11.721], [7.359, 2.582, 17.794], [7.525, 7.173, 18.22], [0.512, 1.867, 16.056], [6.732, 3.293, 12.946]]}, "structure_after_r2SCAN": {"cell_angstrom": [10.5, 10.5, 29.0], "elements": "Si O O O O O Si Si Si O O Si O O O O Si O Si O O Si Si O O O Si O O Si O O Si Si O Si O Si O O Si Si Si O O O O O Si O O O O O O O O O Si O O O Si O Si O Si O O O Si O Hf Hf Hf O O O O O O O O O O O O Hf Hf Hf O O Hf Hf Hf O Hf Hf O Hf Hf O O O O O Hf O O O Hf Hf O Hf O O O Hf O Hf O O O O O O O O Hf O O O O O O Hf Hf Hf O Hf O O O O Ti O O O O O Dy O O O O O Ti O O Ti O Ti Ti O O Ti Dy", "tags": "11100010111010010101100000010100011110001100100101010010101101101001010122221122211221111112112221212121112211112111221221111222221221212221112211111111111111111111111", "positions_angstrom": [[9.538, 4.145, 11.065], [9.162, 5.036, 9.788], [1.812, 9.49, 10.554], [1.648, 9.165, 5.606], [3.771, 7.743, 5.228], [7.476, 1.032, 5.869], [3.08, 9.631, 13.303], [8.667, 5.42, 8.282], [0.53, 5.125, 15.16], [8.955, 10.42, 12.203], [5.639, 3.77, 11.152], [5.131, 8.196, 6.015], [7.876, 7.309, 13.09], [7.151, 5.95, 8.162], [3.136, 3.356, 7.172], [4.411, 6.004, 14.036], [9.757, 3.975, 6.26], [8.9, 2.624, 11.102], [4.71, 3.02, 7.144], [3.61, 8.816, 14.561], [1.988, 4.402, 9.306], [0.182, 9.459, 6.222], [2.316, 7.725, 5.924], [6.136, 0.165, 7.891], [9.752, 8.157, 5.885], [8.655, 4.036, 7.448], [6.038, 0.501, 6.332], [0.474, 1.352, 12.454], [9.465, 2.635, 5.455], [2.214, 3.978, 10.864], [4.958, 1.707, 6.206], [1.26, 6.576, 5.505], [10.224, 6.617, 6.07], [3.365, 9.103, 10.488], [2.346, 1.884, 15.937], [4.888, 2.663, 10.28], [9.379, 1.075, 15.713], [5.891, 5.716, 7.174], [1.317, 1.88, 8.473], [0.708, 3.971, 6.977], [5.724, 10.448, 9.47], [3.331, 4.866, 13.53], [0.189, 0.71, 8.632], [9.818, 6.382, 7.641], [7.362, 4.96, 14.377], [0.458, 9.828, 7.798], [9.933, 0.17, 5.506], [6.584, 9.376, 10.302], [9.016, 1.282, 6.223], [3.267, 2.715, 10.729], [6.062, 6.858, 5.999], [10.293, 0.41, 10.133], [9.345, 1.273, 7.843], [4.539, 5.926, 8.065], [3.588, 7.597, 9.912], [2.402, 7.455, 7.535], [8.664, 4.83, 12.281], [9.585, 5.311, 5.332], [9.368, 1.524, 12.241], [2.912, 4.973, 11.968], [4.741, 8.423, 7.586], [1.975, 5.003, 14.424], [8.478, 5.907, 13.532], [5.104, 2.772, 8.688], [4.691, 6.438, 15.573], [5.697, 9.625, 5.509], [1.774, 3.389, 8.042], [0.628, 3.959, 11.369], [5.662, 4.224, 6.574], [4.187, 3.503, 13.856], [3.788, 7.325, 8.342], [4.114, 10.115, 9.499], [4.036, 4.649, 23.284], [7.536, 9.902, 23.302], [5.785, 1.985, 22.187], [7.536, 0.87, 21.91], [3.928, 5.386, 18.721], [9.257, 9.942, 19.467], [5.787, 8.607, 23.671], [4.036, 3.396, 21.699], [7.539, 8.651, 21.717], [3.987, 9.15, 12.016], [7.54, 9.672, 14.816], [5.783, 5.796, 23.716], [5.782, 0.551, 23.723], [4.168, 2.419, 17.932], [5.797, 2.247, 20.009], [2.24, 6.477, 18.09], [3.934, 9.078, 19.744], [4.114, 1.803, 14.949], [8.331, 4.958, 16.874], [4.036, 0.869, 21.902], [7.604, 8.862, 19.545], [0.423, 3.388, 19.548], [4.035, 9.903, 23.299], [0.535, 0.87, 21.903], [0.535, 4.651, 23.289], [7.698, 3.452, 19.518], [4.038, 8.649, 21.715], [3.873, 9.17, 16.452], [7.534, 4.649, 23.287], [2.363, 7.578, 20.03], [2.285, 0.553, 23.72], [0.564, 7.692, 18.145], [5.962, 10.073, 19.842], [1.458, 4.957, 19.075], [2.287, 7.239, 22.196], [9.282, 3.357, 23.662], [2.052, 10.186, 19.602], [9.287, 4.669, 19.186], [4.196, 3.567, 19.55], [9.391, 6.433, 17.914], [9.288, 8.61, 23.672], [5.906, 0.942, 18.215], [9.249, 7.421, 19.984], [8.906, 7.713, 16.388], [7.536, 6.125, 21.904], [9.285, 1.988, 22.191], [6.449, 0.914, 13.295], [9.287, 7.24, 22.197], [2.287, 5.798, 23.717], [5.507, 5.308, 16.502], [5.054, 0.401, 16.111], [5.657, 7.488, 20.135], [2.381, 2.433, 19.926], [2.287, 3.358, 23.655], [0.531, 3.397, 21.705], [9.286, 0.552, 23.724], [2.286, 1.986, 22.185], [7.535, 3.397, 21.702], [6.138, 4.822, 19.511], [9.285, 5.798, 23.717], [0.537, 6.122, 21.903], [4.182, 7.903, 18.154], [0.536, 8.648, 21.715], [0.43, 8.945, 19.67], [0.535, 9.904, 23.298], [5.786, 7.24, 22.195], [5.784, 3.355, 23.656], [2.458, 1.122, 18.033], [9.234, 2.265, 20.108], [7.148, 9.839, 17.613], [4.037, 6.122, 21.898], [2.286, 8.61, 23.669], [5.597, 6.375, 18.693], [1.496, 9.427, 13.094], [6.449, 2.56, 15.21], [0.623, 5.73, 16.672], [2.148, 9.967, 16.883], [5.664, 7.752, 15.809], [7.046, 9.289, 12.371], [8.615, 2.168, 13.537], [-0.007, 3.584, 15.319], [4.145, 10.464, 18.304], [0.601, 2.151, 17.881], [3.262, 6.758, 16.273], [7.388, 8.563, 16.24], [9.928, 5.928, 14.279], [5.695, 1.258, 10.501], [6.983, 4.202, 16.112], [3.424, 0.704, 13.562], [7.583, 1.046, 14.715], [0.511, 10.15, 11.691], [7.096, 2.643, 17.772], [7.273, 7.207, 18.206], [0.341, 1.992, 15.995], [6.705, 3.288, 12.86]]}, "notes_on_the_results": {"known_limit": "Where our DFT code holds a lanthanide's 4f shell in the core, it uses pslibrary's PAW files with an added f projector. That projector was set by agreement with VASP, so a repeat in VASP isn't wholly independent. "}, "run_times": ["melt and quench of 2 cells with the learned potential PET-MAD, 64 runs (167 atoms): 2,048 to 5,146 s each on 4 vCPUs (AMD EPYC, Intel Xeon).", "r²SCAN relaxation in our DFT code, 127 runs (167 atoms): 100 to 1,174 s each on 16 vCPUs (AMD EPYC, Intel Xeon).", "HSE06 single point in our DFT code, 4 runs (167 atoms): 507 to 1,115 s each on 16 vCPUs (AMD EPYC, Intel Xeon)."]}